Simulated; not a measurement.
{"formula": "NiVO4", "space_group": "C2/m", "property": "shifts of the vibrations at Γ with pressure", "method": {"name": "harmonic modes at Γ, from force constants by displacements in r²SCAN+U, in cells with 2% less and more volume, with the shape and atoms relaxed, in the same magnetic order", "program": "The DFT code, with our own scripts for the modes and their slopes", "known_error": "In our only test on a metal, Sb, the slope was nearly twice the measured one, while in 14 insulators without moments, half of 62 measured slopes, all under 10 cm⁻¹ per GPa, were met within 0.4."}, "notes": ["A Grüneisen parameter is −d ln ν/d ln V, and a slope is that times the frequency over the bulk modulus, both at zero pressure and 0 K.", "In our tests, two codes' Grüneisen parameters differed by up to 0.15 for lines above 170 cm⁻¹, and mostly by up to 0.4 for those from 90 to 150, and none under 90 was compared. For a line near 90 cm⁻¹ that pressure softens fast, they were −5.9 and −4.4.", "In our tests on 20 non-magnetic metals in r²SCAN, 1.5 times the k-points along each axis changed the highest line's Grüneisen parameter by 3% or less in 18, and by 10 and 14% in the other two.", "The cell's angles change too, so the axes' changes needn't add up to the volume's.", "The k-points can move a metal's low modes far: in our tests a denser mesh raised one by half in one metal, and made a large imaginary one real in another.", "The remaining notes are on the crystal's structure and ground state.", "r²SCAN+U can choose the wrong magnetic order, or give one to a crystal that really has none."], "caution": "Some of these results are doubtful; see the notes after them.", "structure": {"cell": {"a": 11.467, "b": 3.68, "c": 6.596, "beta": 106.65}, "sites": [["Ni", "4i", 0.2058, 0, 0.3141], ["V", "4i", 0.1039, 0, 0.7407], ["O", "4i", 0.0503, 0, 0.3488], ["O", "4i", 0.1393, 0, 0.9963], ["O", "4i", 0.2596, 0, 0.6488], ["O", "4i", 0.3675, 0, 0.3072]], "relaxed_in": "r²SCAN+U (U = 2.4 eV on Ni and 1 eV on V)", "starting_structure": "a calculated one from the Alexandria database"}, "values": {"highest_mode_slope_cm-1_per_GPa": 0.6, "highest_mode_gruneisen_parameter": 0.08, "least_gruneisen_parameter_of_modes_from_50_cm-1": null, "modes": [{"frequency_cm-1": 132, "symmetry": "Bg", "allowed_in": "Raman", "gruneisen_parameter": 1.0, "slope_cm-1_per_GPa": 1.2, "kinetic_energy_and_motion": "V 63%, O 24%"}, {"frequency_cm-1": 152, "symmetry": "Ag", "allowed_in": "Raman", "gruneisen_parameter": -0.3, "slope_cm-1_per_GPa": -0.3, "kinetic_energy_and_motion": "O 79%, Ni 19%"}, {"frequency_cm-1": 165, "symmetry": "Ag", "allowed_in": "Raman", "gruneisen_parameter": 2.2, "slope_cm-1_per_GPa": 3.1, "kinetic_energy_and_motion": "O 36%, V 34%, Ni 30%"}, {"frequency_cm-1": 181, "symmetry": "Ag", "allowed_in": "Raman", "gruneisen_parameter": 1.99, "slope_cm-1_per_GPa": 3.1, "kinetic_energy_and_motion": "V 51%, O 34%"}, {"frequency_cm-1": 201, "symmetry": "Bu", "allowed_in": "infrared", "gruneisen_parameter": null, "slope_cm-1_per_GPa": null, "kinetic_energy_and_motion": "O 90%"}, {"frequency_cm-1": 206, "symmetry": "Au", "allowed_in": "infrared", "gruneisen_parameter": -0.48, "slope_cm-1_per_GPa": -0.8, "kinetic_energy_and_motion": "V 56%, Ni 36%"}, {"frequency_cm-1": 215, "symmetry": "Bg", "allowed_in": "Raman", "gruneisen_parameter": 0.25, "slope_cm-1_per_GPa": 0.5, "kinetic_energy_and_motion": "O 43%, Ni 42%"}, {"frequency_cm-1": 239, "symmetry": "Bu", "allowed_in": "infrared", "gruneisen_parameter": 2.88, "slope_cm-1_per_GPa": 5.9, "kinetic_energy_and_motion": "Ni 51%, O 29%, V 19%"}, {"frequency_cm-1": 240, "symmetry": "Ag", "allowed_in": "Raman", "gruneisen_parameter": 4.46, "slope_cm-1_per_GPa": 9.2, "kinetic_energy_and_motion": "Ni 75%, O 18%"}, {"frequency_cm-1": 264, "symmetry": "Au", "allowed_in": "infrared", "gruneisen_parameter": 0.45, "slope_cm-1_per_GPa": 1.0, "kinetic_energy_and_motion": "O 96%"}, {"frequency_cm-1": 275, "symmetry": "Bg", "allowed_in": "Raman", "gruneisen_parameter": -0.62, "slope_cm-1_per_GPa": -1.4, "kinetic_energy_and_motion": "O 69%, V 16%"}, {"frequency_cm-1": 309, "symmetry": "Bu", "allowed_in": "infrared", "gruneisen_parameter": -0.15, "slope_cm-1_per_GPa": -0.4, "kinetic_energy_and_motion": "O 84%"}, {"frequency_cm-1": 309, "symmetry": "Bg", "allowed_in": "Raman", "gruneisen_parameter": -0.13, "slope_cm-1_per_GPa": -0.3, "kinetic_energy_and_motion": "O 85%"}, {"frequency_cm-1": 323, "symmetry": "Au", "allowed_in": "infrared", "gruneisen_parameter": -0.09, "slope_cm-1_per_GPa": -0.2, "kinetic_energy_and_motion": "O 85%"}, {"frequency_cm-1": 326, "symmetry": "Bu", "allowed_in": "infrared", "gruneisen_parameter": 1.18, "slope_cm-1_per_GPa": 3.3, "kinetic_energy_and_motion": "O 96%"}, {"frequency_cm-1": 339, "symmetry": "Ag", "allowed_in": "Raman", "gruneisen_parameter": 0.55, "slope_cm-1_per_GPa": 1.6, "kinetic_energy_and_motion": "O 92%"}, {"frequency_cm-1": 378, "symmetry": "Bu", "allowed_in": "infrared", "gruneisen_parameter": null, "slope_cm-1_per_GPa": null, "kinetic_energy_and_motion": "O 75%, V 18%"}, {"frequency_cm-1": 386, "symmetry": "Ag", "allowed_in": "Raman", "gruneisen_parameter": 0.37, "slope_cm-1_per_GPa": 1.2, "kinetic_energy_and_motion": "O 98%"}, {"frequency_cm-1": 423, "symmetry": "Bu", "allowed_in": "infrared", "gruneisen_parameter": 0.52, "slope_cm-1_per_GPa": 1.9, "kinetic_energy_and_motion": "V 50%, Ni 30%, O 20%"}, {"frequency_cm-1": 429, "symmetry": "Ag", "allowed_in": "Raman", "gruneisen_parameter": 0.23, "slope_cm-1_per_GPa": 0.8, "kinetic_energy_and_motion": "V 49%, Ni 37%"}, {"frequency_cm-1": 447, "symmetry": "Ag", "allowed_in": "Raman", "gruneisen_parameter": 0.94, "slope_cm-1_per_GPa": 3.6, "kinetic_energy_and_motion": "O 92%"}, {"frequency_cm-1": 469, "symmetry": "Ag", "allowed_in": "Raman", "gruneisen_parameter": 0.26, "slope_cm-1_per_GPa": 1.0, "kinetic_energy_and_motion": "O 96%"}, {"frequency_cm-1": 483, "symmetry": "Bu", "allowed_in": "infrared", "gruneisen_parameter": null, "slope_cm-1_per_GPa": null, "kinetic_energy_and_motion": "O 96%"}, {"frequency_cm-1": 532, "symmetry": "Au", "allowed_in": "infrared", "gruneisen_parameter": 1.11, "slope_cm-1_per_GPa": 5.0, "kinetic_energy_and_motion": "O 85%; stretches V–O"}, {"frequency_cm-1": 540, "symmetry": "Bg", "allowed_in": "Raman", "gruneisen_parameter": 1.06, "slope_cm-1_per_GPa": 4.9, "kinetic_energy_and_motion": "O 86%; stretches V–O"}, {"frequency_cm-1": 542, "symmetry": "Bu", "allowed_in": "infrared", "gruneisen_parameter": null, "slope_cm-1_per_GPa": null, "kinetic_energy_and_motion": "O 73%, Ni 23%"}, {"frequency_cm-1": 554, "symmetry": "Ag", "allowed_in": "Raman", "gruneisen_parameter": 0.29, "slope_cm-1_per_GPa": 1.4, "kinetic_energy_and_motion": "O 80%, Ni 15%"}, {"frequency_cm-1": 671, "symmetry": "Au", "allowed_in": "infrared", "gruneisen_parameter": 1.14, "slope_cm-1_per_GPa": 6.6, "kinetic_energy_and_motion": "O 88%"}, {"frequency_cm-1": 706, "symmetry": "Bg", "allowed_in": "Raman", "gruneisen_parameter": 1.05, "slope_cm-1_per_GPa": 6.4, "kinetic_energy_and_motion": "O 92%"}, {"frequency_cm-1": 798, "symmetry": "Bu", "allowed_in": "infrared", "gruneisen_parameter": null, "slope_cm-1_per_GPa": null, "kinetic_energy_and_motion": "O 80%, V 19%; stretches V–O"}, {"frequency_cm-1": 838, "symmetry": "Ag", "allowed_in": "Raman", "gruneisen_parameter": 0.14, "slope_cm-1_per_GPa": 1.0, "kinetic_energy_and_motion": "O 82%, V 17%; stretches V–O"}, {"frequency_cm-1": 961, "symmetry": "Bu", "allowed_in": "infrared", "gruneisen_parameter": 0.02, "slope_cm-1_per_GPa": 0.1, "kinetic_energy_and_motion": "O 82%, V 18%; stretches V–O"}, {"frequency_cm-1": 975, "symmetry": "Ag", "allowed_in": "Raman", "gruneisen_parameter": 0.08, "slope_cm-1_per_GPa": 0.6, "kinetic_energy_and_motion": "O 79%, V 21%; stretches V–O"}], "bulk_modulus_GPa": 117, "percent_change_of_axes_for_1_percent_of_volume": {"a": 0.13, "b": 0.1, "c": 0.72}}, "ground_state": {"method": "r²SCAN+U", "program": "dft", "energy_above_hull_meV_per_atom": 125, "magnetic_order": "ferromagnetic", "kind_of_order_is_decided_in_this_method": false}, "notes_on_the_results": {"notes": ["The lines at 201, 378, 483, 542 and 798 cm⁻¹ move too unevenly on the two sides to have a single slope. Squeezing and stretching give Grüneisen parameters of 1.43 and 0.58 at 201 cm⁻¹; −0.92 and −0.40 at 378 cm⁻¹; −0.81 and −0.19 at 483 cm⁻¹; −0.05 and 0.24 at 542 cm⁻¹; −1.27 and −0.76 at 798 cm⁻¹. Any other figure for such a line is the mean of the two sides', and counts as no value.", "If it's really a metal, free electrons largely hide the infrared lines.", "A separate calculation of its harmonic spectrum, by frozen waves, found no imaginary mode at its own wavevectors.", "The remaining notes are on the crystal's structure and ground state.", "The magnetic order is undecided, since the lowest states are too close to rank with confidence.", "The crystal comes out as a metal with its U, which suits insulators: a U favours moments, and an order of charges or orbitals that would open a gap can be missed."]}, "run_times": {"this_property": ["r²SCAN+U relaxation in a fixed cell, 9 runs (12 atoms, 800 k-points, spin-polarised): from 42 s (3 steps) to 88 s (6 steps) on 16 vCPUs (AMD EPYC), summing to 9.7 min.", "r²SCAN+U finite-difference Γ-point phonons with their ground state, 3 runs (12 atoms, 800 k-points, spin-polarised): 34 to 61 min each on 16 vCPUs, summing to 2.4 h.", "Together these used 41 vCPU-hours."]}}